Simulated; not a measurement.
{"formula": "Sr2Pt2Bi3", "space_group": "C2/m", "property": "Bader charges", "method": {"name": "r²SCAN+rVV10, with Bader's analysis of the density", "program": "our DFT code", "known_error": "In our tests on over 100 crystals, our DFT code's and VASP's mean charges of an element differed by 0.01 e in the median, and by about 0.3 e at most, in perchlorates, where our DFT code's match a calculation with all the electrons."}, "notes": ["Sites are numbered by element in the order of the structure's list, and are given only where an element's atoms differ by 0.05 e or more.", "A Bader charge is not an oxidation state: in a salt it's usually smaller, and in an alloy it also counts how the atoms share the space.", "Our own script averages the atoms' charges, and gives any maximum of the density on a bond between two like atoms of a non-metal or metalloid to those atoms.", "Electrons between the atoms, as in an electride, count as an atom's unless the density has a maximum there.", "The values leave out spin–orbit coupling."], "values": {"mean_charges_e": {"Sr": 1.37, "Pt": -1.24, "Bi": -0.09}, "charges_of_unlike_sites_e": {"Bi1": -0.34, "Bi2": 0.04}, "mean_basin_volumes_Å3": {"Sr": 19.9, "Pt": 28.9, "Bi": 30.5}}, "structure": {"cell": {"a": 11.304, "b": 4.474, "c": 7.95, "beta": 109.64}, "sites": [["Sr", "4i", 0.3488, 0, 0.1951], ["Pt", "4i", 0.3485, 0, 0.7524], ["Bi", "2a", 0, 0, 0], ["Bi", "4i", 0.1255, 0, 0.4492]], "relaxed_in": "r²SCAN+rVV10", "starting_structure": "a calculated one from the Alexandria database"}, "ground_state": {"method": "r²SCAN+rVV10", "program": "our DFT code", "energy_above_hull_meV_per_atom": 127, "magnetic_order": "none"}, "run_times": {"this_property": ["Our DFT code, r²SCAN+rVV10 single point with Bader charges (7 atoms, 576 k-points): 12 s on 16 vCPUs (AMD EPYC)."]}}